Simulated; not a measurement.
{"formula": "La2AgInS5", "space_group": "Cmc2_1", "property": "Pockels effect", "method": {"name": "r²SCAN perturbation theory for χ⁽²⁾, the Raman tensors, the Born charges and the vibrations at Γ, in a clamped cell at 0 K and at low optical frequency", "program": "The DFT code, with our own scripts for combining those by Veithen, Gonze and Ghosez's formula", "known_error": "In our tests on ten bulk crystals with gaps over 1.5 eV in r²SCAN, a main entry was typically 16% from the measured one and 0.6 to 1.3 times it, but three or four times off against films of AlN and GaN, and other entries were rougher."}, "notes": ["r is in Voigt's notation, with x, y and z along a, b and c. Symmetry gives the entries that aren't listed, and all change sign in the inverted crystal.", "Each largest value is over all polarisations of the light and directions of the field. The field's sense, which isn't given, is the one that makes r positive, and its parts' signs follow that.", "A field E changes the refractive index n by −n³rE/2.", "The remaining notes are on the crystal's structure and ground state.", "r²SCAN puts Cu's and Ag's filled d levels too high, so such a compound's gap is typically 0.6 to 1.1 eV too narrow, and can close."], "values": {"largest_r_pm_per_V": 1.64, "largest_n3r_pm_per_V": 34.4, "largest_n3r_over_the_permittivity_along_the_field_pm_per_V": 1.63, "of_the_largest_r": {"light_polarised": "at θ = 48° from z and φ = 0° from x", "field": "at θ = 74° from z and φ = 0° from x", "electrons_part_pm_per_V": 0.64, "ions_part_pm_per_V": 1.0, "clamped_permittivity_along_the_field": 21.2, "vibrations_that_give_most": [{"frequency_cm-1": 161, "part_pm_per_V": 1.73, "kinetic_energy": "91% on S"}, {"frequency_cm-1": 172, "part_pm_per_V": -0.6, "kinetic_energy": "86% on S and 13% on La"}]}, "r_pm_per_V": {"r51": -1.59, "r23": -1.0, "r13": -0.99, "r33": 0.23, "r42": 0.01}, "electrons_parts_pm_per_V": {"r51": -0.59, "r23": 0.24, "r13": -0.59, "r33": 0.07, "r42": 0.24}, "ions_parts_pm_per_V": {"r51": -1.0, "r23": -1.24, "r13": -0.4, "r33": 0.16, "r42": -0.22}, "refractive_indices_for_light_polarised": {"along a": 2.753, "along b": 2.716, "along c": 2.764}}, "structure": {"cell": {"a": 4.091, "b": 17.466, "c": 11.437}, "sites": [["Ag", "4a", 0, 0.2283, 0], ["La", "4a", 0, 0.1166, 0.2901], ["La", "4a", 0, 0.1264, 0.67], ["In", "4a", 0, 0.4131, 0.4665], ["S", "4a", 0, 0.0313, 0.0553], ["S", "4a", 0, 0.3, 0.3269], ["S", "4a", 0, 0.3071, 0.6462], ["S", "4a", 0, 0.3691, 0.9837], ["S", "4a", 0, 0.4872, 0.2716]], "relaxed_in": "r²SCAN", "starting_structure": "a calculated one from the Alexandria database"}, "ground_state": {"method": "r²SCAN", "program": "dft", "energy_above_hull_meV_per_atom": 34, "magnetic_order": "none"}, "notes_on_the_results": {"notes": ["The electrons' response keeps r²SCAN's own gap, which is about 1.7 eV on its k-mesh, though a mesh can miss the band edges. The cell is clamped, as above its acoustic resonances, so the part that a piezoelectric strain adds is left out.", "The product n³r is largest for about the same light and field as r.", "The ratio of n³r to the clamped permittivity along the field is largest for about the same light and field as r."]}, "run_times": {"this_property": ["r²SCAN DFPT Raman tensors and χ⁽²⁾ with their ground state (18 atoms, 24 k-points, 162-point k-mesh for the density and further k-points of its own for the field's response): 15 min on 16 vCPUs (Intel Xeon).", "r²SCAN DFPT Γ-point phonons, permittivity and Born charges with their ground state (18 atoms, 40 k-points, further k-points of its own for the field's response): 95 s on 16 vCPUs (Intel Xeon).", "Together these used 4.3 vCPU-hours."]}}